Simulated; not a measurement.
{"series": "Hf0.5Zr0.5O2 with 2 Ba on cation sites and 2 anion vacancies, in a cell of 32 formula units, as a (111) film", "what_changes": "the strain", "about": "These values are gathered from the members' own records, and the series may have further members that aren't given here. A pair of members is compared in the methods that have both. The methods disagree on it if two put it in opposite orders, each by more than any stated margin, and it's otherwise too close to tell if one is within that margin. Signs are counted likewise. A percentage is null where the mean size is within the margin. Agreement between methods doesn't show that they're right.", "quantities": [{"quantity": "the monoclinic (P2₁/c) phase's energy over that of the polar phase in the film's named orientation, in meV per formula unit"}, {"quantity": "the tetragonal (P4₂/nmc) phase's energy over that of the polar phase in the film's named orientation, in meV per formula unit"}, {"quantity": "the best-oriented polar phase's energy over that of the polar phase in the film's named orientation, in meV per formula unit"}, {"quantity": "the polar phase's gap, in eV", "methods_and_checks": ["DFT, from structures that the learned potential PET-MAD proposed. Each semilocal functional has its own relaxations, and any other method is a single point on those of r²SCAN+rVV10. A film is a bulk cell, strained from its own composition's stress-free polar phase. The gap counts a defect's level. The nearest checks against measurements follow. The HSE06 gap, against a film of Hf0.5Zr0.5O2: 6% too high on 1 value (mark 10%). This met our marks."], "agreement": {"margin": 0.03, "all methods": {"on_each_pair's_order": {"agree": 0, "disagree": 0, "too_close_to_tell": 3}}}}, {"quantity": "the barrier to uniform reversal across the cation planes, in meV per formula unit"}, {"quantity": "the barrier on the lowest free path found, in meV per formula unit"}, {"quantity": "the polarisation that reverses across the cation planes, in μC/cm²", "methods_and_checks": ["DFT, from structures that the learned potential PET-MAD proposed. Each semilocal functional has its own relaxations, and any other method is a single point on those of r²SCAN+rVV10. A film is a bulk cell, strained from its own composition's stress-free polar phase. The nearest checks against measurements follow, for r²SCAN+rVV10. The polarisation by the tetragonal route, against spontaneous ones inferred from Y-doped HfO2 films: 12% off on 3 values (mark 20%). This met our marks. That polarisation, against √3 times the remanent one of (111) HfO2 films with Ce, Y or Zr: 2.1 times as large on 5 values (mark 20%); the changes are 46% off; 2 of 2 go the right way. This missed our marks. A remanent value counts only the part of a film that is polar and switches."]}]}